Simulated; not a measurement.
{"film": "amorphous In–Zn oxide (In:Zn = 1:3)", "defect": "one H in an oxygen vacancy", "method": "Plane-wave PAW DFT in VASP 6.6.1, with the potentials In_d, Ga_d_GW, Zn, O and H, at 450 eV, in a periodic amorphous cell of about 72 metal atoms, made self-consistent at the one k-point (¼, ¼, ¼). Each run begins with a rough one in PBEsol, which in a charged cell gives a BRMIX warning, as it starts from neutral atoms. Every run is a single point at a structure that r²SCAN relaxed in our DFT code, in a cell that a learned potential had quenched. A defect's structure is a minimum from a search about one site. It needn't be the lowest there, nor its charge the stable one. The cell has one defect for about 100 O, and a uniform background cancels any charge. Its O are matched to the perfect film's by the least movement, which also names any vacant site, and a distance from the defect is from the nearest of that site and its H. r²SCAN and LAK are meta-GGAs, and HSE06 is a screened hybrid. A quadrupole coupling, as NMR sees it, is C_Q = eQV_zz/h, where V_zz is the largest principal value in size of the electric field gradient at the nucleus, with the atoms at rest and no spin. η is that tensor's asymmetry, from 0 to 1, and near 1 the sign of C_Q means little. Q is 2.85783 for ²H, −25.58 for ¹⁷O, 772 for ¹¹⁵In, 107 for ⁷¹Ga and 122 for ⁶⁷Zn, in mb (Pyykkö, Mol. Phys. 116, 1328, 2018), the last good to 8%. The cores are frozen, so their polarisation is left out. The atoms described are any H, any hydroxyl's O, the nearest metal to any H on metal and, where electrons are trapped, the nearby metal or pair of metals whose spheres gain most s electrons in r²SCAN. Beside an H, those must also match the metals that hold the electrons in our DFT code. If that leaves no O or no metal, the most changed one is added, which is that within 4 Å whose 1s level the defect moves most, up or down. In, Ga and Zn count as bonded to O within 2.65, 2.35 and 2.5 Å, and to H within 2.45, 2.2 and 2.25, and H to O within 1.3.", "film's_making": "The film is modelled by 7 cubic, periodic and stoichiometric cells of 153 atoms, with no surface and no hydrogen of their own. A learned potential cooled each from a melt, at 30 K/ps from 1,900 to 700 K, at no pressure. Most compositions were cooled more slowly, but those like this one then tend to crystallise. 3 more of this film's cells were dropped for beginning to crystallise. r²SCAN relaxed the cells to zero pressure, though a cube keeps a shear stress of about 1 GPa, and aged them: it put a vacancy (neutral, and +2) or a proton at each O, or a hydride beside each metal atom, relaxed, undid that and relaxed again, and kept any form that was over 0.04 eV lower with no O–O or metal–metal bond. A wider search can still find lower ones. A sputtered or ALD film isn't made so, and its structure may differ.", "known_errors": "Against PySCF's r²SCAN with all electrons in 11 small molecules, the gradients at In, Ga and Zn were on average 10 to 12% too small with the usual potentials, and 2 to 4% with semicore ones, which free the next s and p shells. With either they were about 4% too small at O, and 3% too large at H. In four cells of amorphous InGaZnO₄, semicore potentials raised In's by 10%, Ga's by 9% and Zn's by 4%. No value here is corrected for that. In five defects' cells with the usual potentials, a cutoff of 600 eV or four k-points moved an element's in r²SCAN by under 1% on average. No larger cell was tried, and no second code has repeated a film.", "lab_check": "Against seven measured couplings of Zn, Ga and O in crystalline oxides and hydroxides, r²SCAN's median miss was 20%, which misses our bar of 15%, LAK's 20% and HSE06's 18%. r²SCAN's were 20 to 26% too small at three Ga, 43% at the one Zn, and up to 17% too large at three O. With semicore potentials, which we tried afterwards, its median miss was 18%. We found none at In or H, or in a film.", "series": "Quadrupole couplings: single H atoms in oxygen vacancies in amorphous In–Zn oxide (In:Zn = 1:3)", "cell": {"name": "cell 7, site 83", "atoms_with_no_defect": "In18 Zn54 O81", "side_Å": 12.42, "film's_density_g/cm³": 6.03}, "charge": "+1", "hydrogen_is": "H on metal", "metals_about_the_vacant_site_in_the_perfect_film": "InZn3", "atoms_within_4_Å_of_the_defect_or_described_below,_by_their_numbers_in_this_cell,_xyz_in_Å": "the vacant site: 0.03 -0.07 -0.22; H 152: 0.00 0.00 0.00; Zn 33: 1.33 0.84 0.55; In 0: -1.99 0.24 0.28; Zn 66: 0.89 0.98 -2.33; Zn 55: -0.56 -1.97 -1.96; O 138: -2.16 -1.40 -1.03; O 77: 2.17 1.50 -1.03; Zn 37: 1.73 -2.14 0.76; O 76: -1.66 2.32 0.26; O 93: -1.68 0.26 2.33; O 145: 2.45 -0.41 1.61; O 86: 0.36 -0.70 -3.09; O 135: 0.59 -2.99 -0.70; O 103: 1.18 2.03 2.13; O 129: -0.80 1.80 -2.82; O 101: 0.47 -2.40 2.32; Zn 23: -0.71 2.27 2.41; Zn 21: -0.98 -1.18 3.37; Zn 41: -1.86 2.82 -1.58; Zn 46: -1.43 0.15 -3.75; Zn 45: 2.02 0.60 3.27; Zn 52: -0.92 -3.44 1.69", "nuclei": [{"nucleus": "²H of atom 152", "is": "an H on metal", "neighbours_(and_how_many_O_each_metal_has)": "Zn at 1.67 Å (3 O), In at 2.02 Å (4 O); nearest O at 2.77 and 2.84 Å", "C_Q_MHz": {"r²SCAN": 0.055, "LAK": 0.057, "HSE06": 0.057}, "η": {"r²SCAN": 0.25, "LAK": 0.25, "HSE06": 0.25}}, {"nucleus": "¹⁷O of atom 86", "is": "the most changed O within 4 Å", "neighbours_(and_how_many_O_each_metal_has)": "Zn at 1.92 Å (4 O), Zn at 1.94 Å (4 O), In at 2.08 Å (5 O), Zn at 2.08 Å (4 O)", "from_the_defect_Å": 2.96, "in_the_perfect_film": "Zn at 1.97 Å (4 O), Zn at 1.98 Å (4 O), Zn at 2.02 Å (4 O), In at 2.07 Å (5 O)", "moved_from_there_Å": 0.14, "in_the_perfect_film_in_r²SCAN": {"C_Q_MHz": -3.35, "η": 0.45}, "C_Q_MHz": {"r²SCAN": -3.1, "LAK": -2.92, "HSE06": -3.31}, "η": {"r²SCAN": 0.32, "LAK": 0.26, "HSE06": 0.34}}, {"nucleus": "⁶⁷Zn of atom 33", "is": "the nearest metal to an H on metal", "neighbours": "O at 1.90, 1.98 and 1.98 Å; H at 1.67 Å; nearest metal Zn at 2.82 Å", "from_the_defect_Å": 1.67, "in_the_perfect_film": "O at 1.91, 1.95, 1.97 and 1.97 Å; nearest metal Zn at 2.74 Å", "moved_from_there_Å": 0.17, "in_the_perfect_film_in_r²SCAN": {"C_Q_MHz": -15.5, "η": 0.77}, "C_Q_MHz": {"r²SCAN": -14.1, "LAK": -14.2, "HSE06": -14.5}, "η": {"r²SCAN": 0.8, "LAK": 0.84, "HSE06": 0.83}}], "other_atoms_within_4_Å": {"columns": "the atom (and its neighbours), its distance from the defect in Å, C_Q in MHz in the perfect film in r²SCAN, the same here in r²SCAN, LAK and HSE06, and η here in r²SCAN", "rows": ["In 0 (4 O and 1 H, was 5 O) 2.02 192 -178 -176 -192 1.00", "Zn 66 (4 O) 2.51 -22.6 26.6 26.9 -27.3 0.96", "Zn 55 (4 O) 2.64 17.6 29.6 30.2 29.8 0.27", "O 138 (In2Zn2) 2.68 3.70 3.97 3.68 4.17 0.48", "O 77 (Zn4) 2.79 2.98 2.93 2.71 3.07 0.22", "Zn 37 (4 O) 2.85 33.1 30.5 31.3 30.6 0.10", "O 76 (InZn3) 2.86 3.30 3.49 3.20 3.65 0.06", "O 93 (InZn3) 2.88 -1.95 2.52 2.33 2.68 0.60", "O 145 (InZn3) 2.96 3.53 3.98 3.74 4.15 0.73", "O 135 (Zn4) 3.01 -1.39 -1.79 -1.68 -1.81 0.89", "O 103 (Zn4) 3.17 -2.05 -2.01 -1.93 -2.04 0.08", "O 129 (InZn3) 3.31 -1.60 -0.88 -0.81 -0.98 0.52", "O 101 (InZn3) 3.37 3.80 4.30 4.04 4.48 0.38", "Zn 23 (5 O) 3.39 23.6 -20.1 -20.5 -20.9 0.94", "Zn 21 (4 O) 3.70 -22.7 -22.9 -23.3 -24.0 0.88", "Zn 41 (4 O) 3.71 16.7 17.5 17.8 18.0 0.78", "Zn 46 (4 O) 3.82 -17.3 -15.2 -15.5 -15.8 0.94", "Zn 45 (4 O) 3.89 14.4 14.7 14.9 15.1 0.86", "Zn 52 (3 O) 3.94 44.6 47.5 48.2 48.7 0.67"]}, "run_times": ["r²SCAN ground state, with core levels and field gradients, in VASP, 2 runs (153 atoms): 355 to 595 s each on 16 vCPUs (AMD EPYC, Intel Xeon).", "LAK ground state, with core levels and field gradients, in VASP (153 atoms): 782 s on 16 vCPUs (Intel Xeon).", "HSE06 ground state, with core levels and field gradients, in VASP (153 atoms): 2,180 s on 16 vCPUs (AMD EPYC)."]}